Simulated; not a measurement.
{"formula": "KNiF3", "space_group": "Pm-3m", "property": "relaxed structure and ground state", "method": {"name": "PBE+U (U = 6.2 eV on Ni)", "program": "dft", "in_general": "The crystal is relaxed with density functional theory in a plane-wave PAW code, using PBE+U, with spin. That is PBE, a GGA functional, with Dudarev's U of 2.4 eV on V, 2.8 eV on Cr, 3.9 eV on Mn, 3.5 eV on Fe, 3.32 eV on Co, 6.2 eV on Ni, 4.38 eV on Mo and 6.2 eV on W. DFT starts from a learned potential's guess (PET-MAD or PET-OMat) where that lies near the starting structure, and from the starting structure too where the guess goes far. A few collinear magnetic orders are tried wherever a moment survives, and the relaxation keeps the starting symmetry unless such an order, or an order of the orbitals, lowers it. All this is at 0 K, for perfectly ordered crystals, without zero-point energy, spin–orbit coupling or long-range dispersion forces. Each U acts on the metal's d orbitals, made orthogonal to its neighbours' orbitals. The values are those that Wang et al. use (2021, Sci. Rep. 11, 15496), but we refitted V's, Cr's and Fe's to measured enthalpies, since theirs act on other orbitals and are too strong on these. With a U the d electrons can settle in several states. So where a magnetic ion's electrons have a choice of orbitals, or a magnet has little or no gap, the DFT code searches for the lowest state within the cell. Where its orbitals have less symmetry than the crystal, the atoms are free to follow.", "caveats": ["The reference energies of O₂, F₂, Cl₂ and each metal with a U, and most values of U, were fitted to measured formation enthalpies, which may have included this crystal's."]}, "structure": {"cell": {"a": 4.099}, "sites": [["K", "1a", 0, 0, 0], ["Ni", "1b", 0.5, 0.5, 0.5], ["F", "3c", 0, 0.5, 0.5]], "relaxed_in": "PBE+U (U = 6.2 eV on Ni)", "starting_structure": "a measured one from the Crystallography Open Database", "before_relaxation": {"space_group": "Pm-3m", "cell": {"a": 4}, "sites": [["K", "1a", 0, 0, 0], ["Ni", "1b", 0.5, 0.5, 0.5], ["F", "3c", 0, 0.5, 0.5]]}}, "values": {"volume_Å3_per_atom": 13.78, "density_g_per_cm3": 3.73, "formation_energy_eV_per_atom": -2.658, "band_gap_eV": 5.44, "least_direct_gap_eV": 5.54, "magnetic_order": "antiferromagnetic", "net_spin_moment_μB_per_formula_unit": 0.0, "largest_atomic_spin_moment_μB": 1.75}, "measured": ["Measured at an unlisted temperature: a = 4.000 Å (Wyckoff, The Structure of Crystals, second edition, 1931; COD 5910032). Cells that old were often given in kX units, and so may be 0.2% too short. The relaxed volume is 7.6% larger."], "notes_on_the_results": {"notes": ["Relaxed KNiF₃: space group Pm-3m, 5 atoms in the primitive cell, 13.78 Å³ per atom, 3.73 g/cm³", "Neighbours: K has 12 F at 2.90 Å [KF₁₂ cuboctahedron]. Ni has 6 F at 2.05 Å [NiF₆ octahedron]. F has 2 Ni at 2.05 Å (180° apart) and 4 K at 2.90 Å. The shortest K–Ni distance is 3.55 Å.", "Formation energy: −2.658 eV per atom, from bcc K (space group Im-3m), Ni's fitted energy and F₂'s fitted energy.", "Magnetism: antiferromagnetic, with no net moment. Spins are opposed in all of the Ni–Ni pairs at 4.10 Å and in none at 5.80 Å. The spins form alternating (111) layers, 2.4 Å apart. The pairs that F bridges at over 140° are Ni–F–Ni at 4.10 Å (180°), all opposed. The moments within atomic spheres, whose radii are about 0.4 of each atom's shortest bond and so grow with it, are Ni ±1.75 μB.", "This is the lowest state found from five collinear starts. On the structure relaxed from parallel spins, rougher runs with fewer k-points give the states these energies in meV per Ni, by the share of Ni–Ni pairs that are opposed: this order (all at 4.10 Å), −49; 2/3 at 4.10 Å, −34; 1/3 at 4.10 Å, −17.6; parallel, 0. With the full k-points, and relaxed only where that promised a gain, this state lies 49 meV per Ni below parallel spins. Relaxing this order promised next to no gain, so its structure is the one to which the parallel start relaxed. The list leaves out the state without moments, which lies at +2841.", "Occupations of the d shells' natural orbitals, out of 1 for each spin, with U = 6.2 eV on Ni: Ni, majority 1.00 × 5 and minority 1.00 × 3, 0.09 × 2.", "Band gap (PBE+U): 5.44 eV, indirect. The least direct gap is 5.54 eV. That is in the zone of the magnetic cell, which is twice as large as the crystal's primitive cell and folds its bands."]}, "run_times": {"this_calculation": ["PBE+U single point, 9 runs (spin-polarised): from 3 s (5 atoms, 128 k-points) to 6 s (10 atoms, 7×7×7 k-mesh) on 4 vCPUs (AMD EPYC), summing to 35 s.", "PBE+U relaxation (5 atoms, 128 k-points, spin-polarised, 5 steps): 5 s on 4 vCPUs (AMD EPYC).", "PBE+U single point (5 atoms, 5×5×5 k-mesh, light settings): 2 s on 4 vCPUs (AMD EPYC).", "PBE+U single point with band energies, 3 runs (10 atoms, 7×7×7 k-mesh, spin-polarised): from 6 s (bands at 20 k-points) to 10 s (bands at 11 k-points) on 4 vCPUs, summing to 23 s.", "Together these used 4.3 vCPU-minutes."]}}